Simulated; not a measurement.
{"formula": "Pd5Ge", "space_group": "Cmmm", "property": "Bader charges", "method": {"name": "r²SCAN, with Bader's analysis of the density", "program": "our DFT code", "known_error": "In our tests on over 100 crystals, our DFT code's and VASP's mean charges of an element differed by 0.01 e in the median, and by about 0.3 e at most, in perchlorates, where our DFT code's match a calculation with all the electrons."}, "notes": ["A Bader charge is not an oxidation state: in a salt it's usually smaller, and in an alloy it also counts how the atoms share the space.", "Our own script averages the atoms' charges, and gives any maximum of the density on a bond between two like atoms of a non-metal or metalloid to those atoms.", "Electrons between the atoms, as in an electride, count as an atom's unless the density has a maximum there."], "values": {"mean_charges_e": {"Pd": -0.11, "Ge": 0.53}, "mean_basin_volumes_Å3": {"Pd": 15.2, "Ge": 13.1}}, "structure": {"cell": {"a": 4.055, "b": 10.764, "c": 4.074}, "sites": [["Pd", "2a", 0, 0, 0], ["Pd", "4i", 0, 0.3387, 0], ["Pd", "4j", 0, 0.1605, 0.5], ["Ge", "2c", 0.5, 0, 0.5]], "relaxed_in": "r²SCAN", "starting_structure": "a calculated one from the Alexandria database"}, "ground_state": {"method": "r²SCAN", "program": "our DFT code", "energy_above_hull_meV_per_atom": 66, "magnetic_order": "none"}, "notes_on_the_results": {"notes": ["The remaining notes are on the crystal's structure and ground state.", "The crystal lies 66 meV per atom above another structure of this formula, one from the Materials Project in space group C2/m."]}, "run_times": {"this_property": ["Our DFT code, r²SCAN single point with Bader charges (6 atoms, 972 k-points): 21 s on 4 vCPUs (AMD EPYC)."]}}